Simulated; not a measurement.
{"formula": "HfRuGe", "space_group": "P-62m", "property": "electron–phonon coupling and superconductivity", "method": {"name": "An attempt at harmonic phonons and their coupling to the electrons by linear response in r²SCAN, without spin–orbit coupling", "program": "dft", "known_error": "In our tests, several metals that have been made had an imaginary phonon in PBEsol, and of the 48 that didn't, three had one in r²SCAN."}, "notes": ["The remaining notes are on the crystal's structure and ground state.", "A real form can lie above another if it is made at high pressure or temperature. DFT can also misrank two forms, as r²SCAN puts rutile above anatase, and hcp Co above bcc."], "values": {"electron_phonon_coupling_lambda": null, "superconducting_temperature_K": null}, "structure": {"cell": {"a": 6.712, "c": 3.735}, "sites": [["Hf", "3f", 0.4143, 0, 0], ["Ru", "3g", 0.7539, 0, 0.5], ["Ge", "1a", 0, 0, 0], ["Ge", "2d", "1/3", "2/3", 0.5]], "relaxed_in": "r²SCAN", "starting_structure": "a calculated one from the Materials Project"}, "ground_state": {"method": "r²SCAN", "program": "dft", "energy_above_hull_meV_per_atom": 20, "magnetic_order": "none"}, "notes_on_the_results": {"notes": ["No value is given. In r²SCAN it has an imaginary harmonic phonon, of 9.2i meV at q = (0.5, 0, 0.33) in the reciprocal axes of the cell that is given. The crystal may distort, or be held by its atoms' own motion, or the functional may be wrong. In that phonon, Ru has 53% of the atoms' mean square displacement, Ge 36% and Hf 11%. That displacement is 53% along c and 47% in the plane of a and b. Of the mean square motion between Ru and its nearest neighbours (Ge), 3% is along the bonds and the rest across them.", "The remaining notes are on the crystal's structure and ground state.", "The crystal lies 20 meV per atom above another structure of this formula, one built by analogy with a form of ZrRuGe, in space group Ima2."]}, "run_times": {"this_property": ["r²SCAN single point, 2 runs (9 atoms): 14 s (96 k-points) and 16 s (832 k-points) on 4 vCPUs (Intel Xeon).", "r²SCAN relaxation (9 atoms, 360 k-points, 2 steps): 8 s on 16 vCPUs (AMD EPYC).", "r²SCAN DFPT electron–phonon coupling with its ground state, Boltzmann resistivity and Eliashberg equations, stopped early after an imaginary phonon (9 atoms, 324 k-points, 12-point q-mesh): 2.8 min on 60 vCPUs (Intel Xeon).", "Together these used 2.8 vCPU-hours."]}}